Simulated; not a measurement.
{"formula": "HfFeRuGe", "space_group": "F-43m", "property": "elastic stiffness", "method": {"name": "r²SCAN, from the stresses under strains of about 1% with the atoms relaxed, at 0 K", "program": "dft", "known_error": "In our tests of r²SCAN on semiconductors and insulators without moments, the bulk modulus was typically 6% from the measured one (167 crystals), and the shear modulus 4%, mostly too high (57). The strained cells have tetrahedra with Blöchl's correction."}, "notes": ["The constants are the independent ones, in Voigt's notation.", "The first three moduli are a polycrystal's, as Hill's means of Reuss's and Voigt's bounds, and they give the sound speeds and the Debye temperature. The hydrostatic bulk modulus is a single crystal's, in the limit of zero pressure. The minimum conductivity is Cahill's estimate of what vibrations alone would carry in the same solid fully disordered, at high temperature, and isn't the crystal's.", "An elastically stable crystal can still have unstable vibrations.", "The values leave out spin–orbit coupling.", "The remaining notes are on the crystal's structure and ground state.", "r²SCAN puts the magnetic metals Cr, Fe and Co too low in energy beside many of their compounds, so one that has been made can seem unstable, most of all where that element is among its competing phases.", "In an intermetallic compound, boride, carbide or silicide of a transition metal, the gap in r²SCAN can be too wide as well as too narrow."], "structure": {"cell": {"a": 6.094}, "sites": [["Hf", "4a", 0, 0, 0], ["Fe", "4c", 0.25, 0.25, 0.25], ["Ru", "4d", 0.75, 0.75, 0.75], ["Ge", "4b", 0.5, 0.5, 0.5]], "relaxed_in": "r²SCAN", "starting_structure": "a calculated one from the Open Quantum Materials Database"}, "values": {"bulk_modulus_GPa": 220, "shear_modulus_GPa": 110, "young_modulus_GPa": 283, "poisson_ratio": 0.29, "elastically_stable": true, "elastic_constants_GPa": {"C11": 378, "C12": 142, "C44": 105}, "density_g_per_cm3": 12.0, "hydrostatic_bulk_modulus_GPa": 220, "bulk_modulus_bounds_GPa": [220, 220], "shear_modulus_bounds_GPa": [110, 110], "universal_anisotropy_index": 0.02, "bulk_over_shear_modulus": 2.0, "young_moduli_along_x_y_z_GPa": [301, 301, 301], "linear_compressibilities_along_x_y_z_per_TPa": [1.51, 1.51, 1.51], "longitudinal_sound_speed_km_per_s": 5.54, "transverse_sound_speed_km_per_s": 3.03, "mean_sound_speed_km_per_s": 3.38, "debye_temperature_K": 416, "minimum_lattice_thermal_conductivity_W_per_m_K": 1.1}, "ground_state": {"method": "r²SCAN", "program": "dft", "energy_above_hull_meV_per_atom": 227, "magnetic_order": "none"}, "run_times": {"this_property": ["r²SCAN relaxation in a fixed cell for the elastic constants, 2 runs (4 atoms, 17×17×17 k-mesh): 13 s (4 steps) and 37 s (3 steps) on 16 vCPUs."]}}